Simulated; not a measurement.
{"formula": "Mg3Rh4Zn", "space_group": "R-3m", "property": "Bader charges", "method": {"name": "r²SCAN, with Bader's analysis of the density", "program": "our DFT code", "known_error": "In our tests on over 100 crystals, our DFT code's and VASP's mean charges of an element differed by 0.01 e in the median, and by about 0.3 e at most, in perchlorates, where our DFT code's match a calculation with all the electrons."}, "notes": ["Sites are numbered by element in the order of the structure's list, and are given only where an element's atoms differ by 0.05 e or more.", "A Bader charge is not an oxidation state: in a salt it's usually smaller, and in an alloy it also counts how the atoms share the space.", "Our own script averages the atoms' charges, and gives any maximum of the density on a bond between two like atoms of a non-metal or metalloid to those atoms.", "Electrons between the atoms, as in an electride, count as an atom's unless the density has a maximum there."], "structure": {"cell": {"a": 4.326, "c": 21.216}, "sites": [["Mg", "3a", 0, 0, 0], ["Mg", "6c", 0, 0, 0.2502], ["Rh", "6c", 0, 0, 0.1272], ["Rh", "6c", 0, 0, 0.3771], ["Zn", "3b", 0, 0, 0.5]], "relaxed_in": "r²SCAN", "starting_structure": "a calculated one from the Alexandria database"}, "values": {"mean_charges_e": {"Mg": 1.59, "Rh": -1.27, "Zn": 0.32}, "charges_of_unlike_sites_e": {"Rh1": -1.09, "Rh2": -1.45}, "mean_basin_volumes_Å3": {"Mg": 5.0, "Rh": 22.0, "Zn": 11.7}}, "ground_state": {"method": "r²SCAN", "program": "our DFT code", "energy_above_hull_meV_per_atom": 2, "magnetic_order": "none"}, "run_times": {"this_property": ["Our DFT code, r²SCAN single point with Bader charges (8 atoms, 864 k-points): 22 s on 4 vCPUs (AMD EPYC)."]}}